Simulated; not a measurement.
{"formula": "AgSnP2Se6", "space_group": "C2", "property": "orbital make-up of the electronic states", "method": {"name": "r²SCAN+rVV10, with Löwdin's projections of the states", "program": "our DFT code", "known_error": "In our tests on 61 crystals, our DFT code and VASP agreed within 0.05 eV on a centre and 1 point on a share nine times in ten, but another choice of orbitals often changes a share by 10 to 60% of itself, and typically moves a centre by 0.1 eV, or by 0.3 for an early metal's d and 0.7 for a metal's p."}, "notes": ["Our DFT code projects the states on free atoms' orbitals, made orthogonal by Löwdin's method, and our own script averages over energy, so counts and shares are approximate.", "A shell's centre is the mean energy of the middle 80% of its filled states, over all its element's atoms, and its marks are the means around their 10% and 90% points. Its count includes its share of the bonds, so a formally empty shell has one too.", "Energies are from the Fermi level, and states are counted down to −12 eV, or −17 for Sn 5s, Sn 5p, P 3p and Se 4p. A shell may have gaps between its marks, so its centre is a mean and needn't be a level. Weight in a distant band can pull a mark far out, and the centre too.", "Densities of states are of both spins, and are converged to about 5%, except beside narrow peaks and in dips. Those at the Fermi level are averaged over about 0.1 eV, so beside a steep edge they take in its tail.", "The rest of the states lies in shells that aren't named, such as most elements' outer s, or in no orbital, as between the atoms. Most metals' empty p shells aren't projected on, so their neighbours' counts and shares take in part of that weight.", "These states are calculated without spin–orbit coupling, which would split Se 4p and Sn 5p."], "structure": {"cell": {"a": 6.568, "b": 11.387, "c": 7.095, "beta": 107.9}, "sites": [["Ag", "2a", 0, 0, 0], ["Sn", "2a", 0, 0.6642, 0], ["P", "4c", 0.0547, 0.3313, 0.1681], ["Se", "4c", 0.2429, 0.1714, 0.2641], ["Se", "4c", 0.2349, 0.3335, 0.7403], ["Se", "4c", 0.2479, 0.4896, 0.2665]], "relaxed_in": "r²SCAN+rVV10", "starting_structure": "a calculated one, made by putting other elements into a structure from the Materials Project or the Crystallography Open Database and relaxing it with the learned potential PET-OMat"}, "values": {"filled_shells": {"Ag 4d": {"electrons_per_atom": 9.9, "centre_eV": -3.67, "lower_mark_eV": -4.4, "upper_mark_eV": -1.9}, "Sn 5s": {"electrons_per_atom": 1.7, "centre_eV": -6.5, "lower_mark_eV": -10.3, "upper_mark_eV": -0.3}, "Sn 5p": {"electrons_per_atom": 1.9, "centre_eV": null, "lower_mark_eV": null, "upper_mark_eV": -2.4}, "P 3p": {"electrons_per_atom": 3.0, "centre_eV": null, "lower_mark_eV": null, "upper_mark_eV": -3.5}, "Se 4p": {"electrons_per_atom": 4.4, "centre_eV": -3.33, "lower_mark_eV": -6.9, "upper_mark_eV": -1.1}}, "states_at_the_fermi_level_per_eV_per_atom": 0.38, "mean_states_per_eV_per_atom_in_ranges_from_the_fermi_level": {"−1.5 to 0 eV": 0.34, "−0.3 to 0 eV": 0.31, "0 to 0.3 eV": 0.28, "0 to 1.5 eV": 0.087}, "shares_at_the_fermi_level_percent": {"Se 4p": 64, "Sn 5s": 25, "Ag 4d": 2, "P 3p": 2, "the rest": 7}, "states_at_the_fermi_level_per_eV_per_atom_of_its_element": {"Ag 4d": 0.079, "Sn 5s": 0.95, "Sn 5p": 0.016, "P 3p": 0.03, "Se 4p": 0.4}}, "ground_state": {"method": "r²SCAN+rVV10", "program": "our DFT code", "energy_above_hull_meV_per_atom": 18, "magnetic_order": "none"}, "notes_on_the_results": {"notes": ["Part of Sn 5p lies far down, among the s bands, which pull its lower mark down to −13.6 eV, and can pull its centre too, which comes out at −5.09 eV, so neither is given as a value.", "Part of P 3p lies far down, among the s bands, which pull its lower mark down to −14.0 eV, and can pull its centre too, which comes out at −7.28 eV, so neither is given as a value.", "Within 1.5 eV of the Fermi level the density of states, per eV and atom and averaged over about 0.1 eV, is highest (0.87) at −0.80 eV. It stays above half of that from −1.08 to −0.63 eV. Unaveraged, it is under 0.002, as in a gap or a very light band, from about +0.43 to +1.18 eV."]}, "run_times": {"this_property": ["Our DFT code, r²SCAN+rVV10 single point with density of states (10 atoms, 294 k-points, 1,440-point k-mesh for the density of states): 2.0 min on 16 vCPUs (Intel Xeon)."]}}